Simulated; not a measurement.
{"formula": "Sc2O3", "space_group": "Ia-3", "property": "relaxed structure and formation energy", "method": {"name": "r²SCAN", "program": "our DFT code", "known_error": "On oxides and halides in our tests, it missed measured formation enthalpies by 0.07 eV per atom and volumes by 1% on average. Its competing phases and elements may have used one too. Put on one zero, their energies agreed within 0.13 meV per atom in nine of ten, but about one magnetic run in fifty ended in another state."}, "notes": ["A learned potential took the relaxation's first steps, and DFT finished it. No distortion of lower symmetry was looked for, except any that an order of spins or orbitals brings, so the crystal may be unstable against one.", "The hull is built from a list of measured and predicted phases of these elements, in the same method. Most of those were relaxed by a learned potential and then loosely by DFT, which in a few left the potential's cell as it was.", "In our tests the cohesive energies of 22 transition metals missed by 0.4 eV per atom on average, and a compound carries its elements' errors in proportion.", "A label such as Sc1 counts that element's sites, in the structure's order.", "The formation energy is relative to hcp Sc (ferromagnetic in r²SCAN, unlike the real metal; the moments lower that metal by about 40 meV per Sc atom) and O₂ molecules.", "The gap in r²SCAN is typically 20 to 30% too narrow, by our tests."], "values": {"formation_energy_eV_per_atom": -3.857, "energy_above_hull_meV_per_atom": 0, "cohesive_energy_eV_per_atom": 7.17, "band_gap_eV": 4.44, "gap_is_direct": true, "least_direct_gap_eV": 4.44, "density_g_per_cm3": 3.85, "volume_Å3_per_atom": 11.89, "magnetic_order": "none", "dimensions_of_bonding": 3, "is_polar": false, "nearest_neighbours_Å": {"Sc–O": 2.08}, "neighbours": {"Sc1": "6 O at 2.12 Å [ScO₆ octahedron, angles 81 to 99°]", "Sc2": "6 O (2 at 2.08, 2 at 2.12 and 2 at 2.16 Å)", "O": "4 Sc (1 at 2.08, 2 at 2.12 and 1 at 2.16 Å)"}, "shortest_distances_of_other_pairs_Å": {"Sc–Sc": 3.24}, "lowest_mixture_of_other_formulas": [{"formula": "ScO2", "space_group": "Cmcm", "share_of_atoms": 0.6, "formation_energy_eV_per_atom": -2.855, "structure_is_from": "the Materials Project"}, {"formula": "ScO", "space_group": "Fm-3m", "share_of_atoms": 0.4, "formation_energy_eV_per_atom": -3.116, "structure_is_from": "the Materials Project"}], "energy_above_that_mixture_meV_per_atom": -898}, "measured": ["Measured at an unlisted temperature: a = 9.835 Å (Crystal Growth & Design, 2010; COD 4501808). The relaxed volume is the same. In the measured cell, the relaxed fractional coordinates put every atom within 0.01 Å of its measured place.", "The measured enthalpy of formation is −3.956 eV per atom, at room temperature, taken here to be of the form with space group Ia-3 (quoted by Friedrich et al., arXiv:1811.08952, 2018).", "The measured cohesive energy is 7.03 eV per atom, with the zero-point motion left in, extrapolated to 0 K, from enthalpies of formation and atomisation (assessed by Santana et al., arXiv:1608.06321, 2016).", "The measured bulk modulus is 189 GPa, by compression in a diamond-anvil cell (quoted by Albayrak, thesis, 2009).", "The measured isotropic shear modulus is 90.5 GPa, on a polycrystal (quoted on the web site ucl.ac.uk).", "The measured isotropic Young's modulus is 228 GPa, at room temperature, from the speeds of sound, on a polycrystal (Albayrak, thesis, 2009).", "The measured isotropic Poisson's ratio is 0.288, at room temperature, from the speeds of sound, on a polycrystal (Albayrak, thesis, 2009).", "The measured longitudinal speed of sound is 8.8 km/s, at room temperature, by ultrasonic pulse-echo, on a polycrystal (Albayrak, thesis, 2009).", "The measured transverse speed of sound is 4.8 km/s, at room temperature, by ultrasonic pulse-echo, on a polycrystal (Albayrak, thesis, 2009).", "The measured melting point is 2758 K, from published measurements (assessed by Hlavac, Pure and Applied Chemistry, 1982).", "The measured heat capacity is 18.84 J/(K·mol of atoms), at 298.15 K (quoted by the CRC Handbook of Chemistry and Physics, 2000).", "The measured standard entropy is 15.4 J/(K·mol of atoms), at 298.15 K (quoted by the CRC Handbook of Chemistry and Physics, 2000).", "The measured thermal conductivity of the lattice is 16.5 W/(m K), on a single crystal (quoted by Sanghera et al., Materials, 2012).", "The measured highest Raman-active phonon that isn't an LO mode is 669 cm⁻¹, at room temperature, by Raman scattering, on a powder (Abrashev et al., Journal of Applied Physics, 2014).", "The measured static permittivity is 14 (quoted by Hlad et al., Journal of Vacuum Science & Technology A, 2022).", "The measured refractive index is 1.994, for light of 589.3 nm, by refraction through a prism, on a single-crystal fibre (Medenbach et al., Journal of Optics A: Pure and Applied Optics, 2001).", "A measured enthalpy of formation is usually for about 298 K, and from the elements in their standard states. It includes zero-point motion and the heat that the compound and its elements take up from 0 K, which a calculated formation energy leaves out.", "A measured cohesive energy includes spin–orbit coupling, which usually lowers it, and which matters only with heavier elements. Zero-point motion, which a calculated one leaves out, lowers it too, unless that has been taken out.", "Measured: band gap 5.7 eV.", "Measured: band gap 6.3 eV.", "Measured: band gap 6.0 eV (cubic).", "Measured: band gap 6.0 eV (approximate).", "Measured: cohesive energy 7.07 eV per atom (heats of formation).", "Measured: density 3.86 g/cm³ (cubic, 293 K).", "Measured: density 3.864 g/cm³ (powder, given as specific gravity).", "Measured: density 3.864 g/cm³ (cubic, 298 K).", "Measured: formation enthalpy -3.9557 eV/atom.", "Measured: formation enthalpy -455.4 kcal/mol, or -3.95 eV/atom (298 K).", "Measured: formation enthalpy -1918.8 kJ/mol (298 K).", "Measured: volume 11.92 Å³/atom (diffraction).", "Measured: volume 11.96 Å³/atom (diffraction)."], "structure": {"cell": {"a": 9.836}, "sites": [["Sc", "8a", 0, 0, 0], ["Sc", "24d", 0.2859, 0, 0.25], ["O", "48e", 0.0955, 0.1415, 0.6312]], "relaxed_in": "r²SCAN", "before_relaxation": {"source": "a measured one from the Crystallography Open Database", "space_group": "Ia-3", "cell": {"a": 9.835}, "sites": [["Sc", "8a", 0, 0, 0], ["Sc", "24d", 0.2849, 0, 0.25], ["O", "48e", 0.0954, 0.1412, 0.6313]]}}, "notes_on_the_results": {"notes": ["Through its 6 O, each Sc shares edges with 6 Sc, and corners with 6 Sc (Sc–O–Sc 126 to 127°).", "Only estimates put some other structures of this formula higher, so one may still be lower. They rest partly on a stored DFT result in ABINIT's r²SCAN, shifted by a fit to the scale of our DFT code's r²SCAN, and partly on a structure that a learned potential relaxed, and DFT didn't. The nearest are in space groups R-3c and C2/m, and are estimated to lie about 35 and 65 meV per atom higher.", "The relaxed crystal is itself among the listed phases, one from the Materials Project, and the Materials Project or the COD lists a sample in its space group.", "No moments survive from a start with parallel spins.", "The band gap is direct, at Γ."]}, "run_times": {"relaxation_and_ground_state": ["The learned potential PET-MAD, first guess at the structure, which DFT may not use (40 atoms): 12 s on 4 vCPUs (AMD EPYC).", "Our DFT code, r²SCAN single point (40 atoms, 3×3×3 k-mesh, spin-polarised): 23 s on 4 vCPUs (Intel Xeon).", "Our DFT code, r²SCAN single point (40 atoms, 5×5×5 k-mesh): 6 s on 16 vCPUs (AMD EPYC).", "Our DFT code, r²SCAN relaxation (40 atoms, 3×3×3 k-mesh, 5 steps): 5 s on 16 vCPUs (AMD EPYC).", "Our DFT code, r²SCAN single point with band energies (40 atoms, 3×3×3 k-mesh, bands at 25 k-points): 7 s on 16 vCPUs (AMD EPYC).", "Our DFT code, r²SCAN single point with band energies (40 atoms, 3×3×3 k-mesh, bands at 2 k-points): 16 s on 4 vCPUs (Intel Xeon).", "Together these used 8.2 vCPU-minutes."]}}